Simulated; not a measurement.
{"formula": "SrCu4As2", "space_group": "R-3m", "property": "Seebeck coefficient against doping and temperature", "of": {"carriers": "holes"}, "method": {"name": "Boltzmann equation at a constant relaxation time, on HSE06's bands with spin–orbit coupling, as our own script fitted them to its levels and r²SCAN's", "program": "The DFT code and BoltzTraP2 26.3.1", "known_error": "In our tests on five undoped semimetals at 300 K, it had the wrong sign in two, and missed the measured coefficients by 8 to 79 μV/K, while it gave another, Fe₂VAl, a false gap of about 1 eV. In later tests with the DFT code on ScAs and WSi₂, whose bands overlap by over 1 eV, it had the right signs, and missed their small coefficients by up to 7 μV/K. Our only test on a doped crystal whose bands overlap by over 0.1 eV in r²SCAN was Cu₃SbSe₄, which is really a semiconductor, and there it missed measured coefficients by up to 370 μV/K."}, "notes": ["Each mass is that of one parabolic band with as many holes and the same conductivity or Seebeck coefficient. Those are of the holes alone, and count the undoped crystal's own among them.", "The values without an axis are for grains of all orientations side by side.", "While one sign of carrier conducts, the coefficient depends on how the relaxation time changes with energy, and not on its length. The second set of values has scattering in proportion to the density of states, which in doped crystals missed measurements by more, nearly always falling short, and sometimes had the wrong sign. Among undoped semimetals it had the measured sign in CoSi, NbP, NbAs, TaAs and ScAs, but on r²SCAN's bands not in Fe₂VAl.", "Doping only moves the Fermi level in the static crystal's bands, which is crude at 10²¹ per cm³. Phonon drag and polarons are left out, and whether the crystal can be so doped or so heated isn't calculated."], "caution": "Some of these results are doubtful; see the notes after them.", "values": {"net_doping_per_cm3": [1e+18, 1e+19, 1e+20, 1e+21], "seebeck_coefficient_microvolt_per_K": {"300 K": [-10, -10, -9, -2], "600 K": [-17, -17, -16, -2], "900 K": [-21, -21, -20, -1]}, "seebeck_coefficient_with_scattering_by_density_of_states_microvolt_per_K": {"300 K": [14, 14, 15, 10], "600 K": [16, 16, 18, 11], "900 K": [11, 12, 13, 8]}, "seebeck_coefficient_by_axis_microvolt_per_K": {"a": {"300 K": [0, 0, 1, 5], "600 K": [1, 1, 2, 11], "900 K": [4, 4, 5, 18]}, "c": {"300 K": [-36, -36, -38, -57], "600 K": [-67, -67, -69, -98], "900 K": [-90, -90, -93, -122]}}, "conductivity_over_relaxation_time_1e18_per_ohm_m_s": {"300 K": [130, 130, 120, 110], "600 K": [130, 130, 130, 110], "900 K": [130, 130, 130, 120]}, "conductivity_over_relaxation_time_by_axis_1e18_per_ohm_m_s": {"a": {"300 K": [140, 140, 140, 150], "600 K": [140, 140, 140, 150], "900 K": [140, 140, 140, 150]}, "c": {"300 K": [100, 100, 98, 39], "600 K": [100, 100, 97, 42], "900 K": [100, 100, 98, 49]}}, "undoped_seebeck_coefficient_microvolt_per_K": {"300 K": -10, "600 K": -18, "900 K": -21}, "undoped_seebeck_coefficient_with_scattering_by_density_of_states_microvolt_per_K": {"300 K": 14, "600 K": 16, "900 K": 11}, "undoped_seebeck_coefficient_by_axis_microvolt_per_K": {"a": {"300 K": 0, "600 K": 1, "900 K": 4}, "c": {"300 K": -36, "600 K": -67, "900 K": -90}}, "undoped_conductivity_over_relaxation_time_1e18_per_ohm_m_s": {"300 K": 130, "600 K": 130, "900 K": 130}, "undoped_conductivity_over_relaxation_time_by_axis_1e18_per_ohm_m_s": {"a": {"300 K": 140, "600 K": 140, "900 K": 140}, "c": {"300 K": 100, "600 K": 100, "900 K": 100}}, "undoped_carriers_of_each_sign_per_cm3": {"300 K": 7.4e+20, "600 K": 7.7e+20, "900 K": 8.2e+20}, "fermi_level_below_the_valence_band_top_eV": {"300 K": [0.43, 0.44, 0.45, 0.59], "600 K": [0.44, 0.44, 0.46, 0.6], "900 K": [0.45, 0.45, 0.47, 0.6]}, "conductivity_mass_in_electron_masses": {"300 K": [0.34, 0.34, 0.35, 0.36], "600 K": [0.34, 0.35, 0.35, 0.37], "900 K": [0.35, 0.35, 0.36, 0.39]}, "seebeck_mass_in_electron_masses": {"300 K": [0.63, 0.63, 0.64, 0.53], "600 K": [0.62, 0.62, 0.62, 0.54], "900 K": [0.62, 0.62, 0.61, 0.6]}, "overlap_of_these_bands_eV": 0.73}, "structure": {"cell": {"a": 4.159, "c": 23.598}, "sites": [["Sr", "3a", 0, 0, 0], ["Cu", "6c", 0, 0, 0.1447], ["Cu", "6c", 0, 0, 0.4412], ["As", "6c", 0, 0, 0.2476]], "relaxed_in": "r²SCAN", "starting_structure": "a measured one from the Crystallography Open Database"}, "ground_state": {"method": "r²SCAN", "program": "dft", "energy_above_hull_meV_per_atom": 28, "magnetic_order": "none"}, "notes_on_the_results": {"notes": ["The bands are r²SCAN's, corrected by a fit to HSE06's own levels at 52 k-points. Near the edges the fit misses a point that is left out of it by about 20 meV, on average.", "The bands have an overlap of 0.73 eV, against an overlap of 0.86 eV in r²SCAN with spin–orbit coupling. A narrow gap or an overlap can change much with the method, and these results with it. HSE06 was made self-consistent on a thin k-mesh, which can widen a narrow gap by about 0.05 eV.", "Within 0.3 eV of their top, the valence bands have maxima at Γ (one valley), at a point near k = (0, 0, 0.19) (2 valleys, 0.01 eV lower) and at Γ (one valley, 0.12 eV lower). Here k is in the reciprocal axes of the conventional cell. Near the valence band's top the fit misses one of HSE06's own levels by 43 meV, so a valley there may be only the fit's, and the holes' masses and coefficients may be well off. Valleys with a barrier of under 15 meV between them count as one.", "BoltzTraP2 interpolated the bands from 785 k-points that symmetry leaves distinct, and misses further points in and around the overlap by about 4 meV.", "If the real crystal has a gap, even HSE06 may leave it too narrow or closed, since the structure was relaxed without one, which can move the bonds that set it.", "The undoped crystal's own electrons and holes change the coefficient by 10 μV/K or more up to 10²¹ per cm³ at 300 K, up to 10²¹ at 600 K and up to 10²¹ at 900 K, and the second set's often at heavier doping and lower temperature too. Those values, of which some even have their sign reversed, hang on the overlap, and on giving electrons and holes the same relaxation time.", "The undoped values hang on the overlap, and the coefficient above all on the assumption that electrons and holes have the same relaxation time. At 300, 600 and 900 K the two sets disagree even in its sign, so the bands alone don't settle it.", "No doping that was calculated gives the coefficient the carriers' own sign, so they have no power factor."]}, "run_times": {"this_property": ["r²SCAN+SOC single point with band energies, 12 runs (7 atoms, 500 k-points): from 12 s (bands at 8 k-points) to 44 s (bands at 127 k-points) on 16 vCPUs (AMD EPYC), summing to 4.9 min.", "Gaussian-process model of a hybrid's correction to the bands, 4 runs: 2 s each on 4 vCPUs, summing to 8 s.", "HSE06+SOC single point with band energies, 3 runs (7 atoms, 32 k-points, light settings): from 4.8 min (bands at 13 k-points) to 6.3 min (bands at 18 k-points) on 16 vCPUs (AMD EPYC), summing to 16 min.", "BoltzTraP2, band interpolation and Boltzmann transport (7 atoms, 8 bands, 785 irreducible k-points): 32 s on 4 vCPUs (Intel Xeon).", "BoltzTraP2, band interpolation and search for valleys (7 atoms, 8 bands, 785 irreducible k-points): 28 s on 4 vCPUs (Intel Xeon).", "Together these used 5.7 vCPU-hours."]}}